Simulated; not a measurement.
{"formula": "Pb3Ti2O7", "space_group": "I4/mmm", "property": "effective masses", "method": {"name": "r²SCAN without spin–orbit coupling or phonons, as the bare bands' conductivity masses, averaged over each edge's carriers at 300 K", "program": "The DFT code and BoltzTraP2 26.3.1", "known_error": "In our tests against HSE06 with spin–orbit coupling, r²SCAN's mean masses were 8% off for the electrons of 12 semiconductors and 13% off for the holes of nine, which were mostly too light."}, "notes": ["A carrier's mass is the harmonic mean over directions.", "The distance to the next band is the least at one k-point, among the states within 0.1 eV of the edge.", "Spin–orbit coupling on its heavy atoms can change the masses markedly.", "Values are capped at 50 mₑ. A heavier mass is only rough, and the interpolation's noise can make it far too light.", "Coordinates of k are in the reciprocal axes of the conventional cell.", "The remaining notes are on the crystal's structure and ground state.", "The gap in r²SCAN is typically 20 to 30% too narrow, by our tests."], "structure": {"cell": {"a": 3.923, "c": 20.747}, "sites": [["Pb", "2a", 0, 0, 0], ["Pb", "4e", 0, 0, 0.1857], ["Ti", "4e", 0, 0, 0.4034], ["O", "2b", 0, 0, 0.5], ["O", "4e", 0, 0, 0.3096], ["O", "8g", 0, 0.5, 0.0958]], "relaxed_in": "r²SCAN", "starting_structure": "a calculated one from the Alexandria database"}, "values": {"electron_mass_mₑ": 0.75, "electron_masses_by_direction_mₑ": {"in the ab plane": 0.5, "along c": "over 50"}, "electron_density_of_states_mass_mₑ": 2.5, "effective_density_of_conduction_states_at_300_K_per_cm3": 1e+20, "conduction_bottom_at": "zone-boundary point k = (0, 0, 1)", "distance_to_the_next_conduction_band_eV": 0.0, "hole_mass_mₑ": 0.56, "hole_masses_by_direction_mₑ": {"in the ab plane": 0.4, "along c": 2.8}, "hole_density_of_states_mass_mₑ": 1.6, "effective_density_of_valence_states_at_300_K_per_cm3": 5e+19, "valence_top_at": "zone-boundary point k = (0.5, 0, 0.5)", "distance_to_the_next_valence_band_eV": 0.18}, "ground_state": {"method": "r²SCAN", "program": "dft", "energy_above_hull_meV_per_atom": 67, "magnetic_order": "none"}, "notes_on_the_results": {"notes": ["Electrons, whose edge lies at the zone-boundary point k = (0, 0, 1): 0.50 mₑ in the ab plane and over 82000 along c, with a harmonic mean of 0.75. Their density-of-states mass, with all bands and valleys, is 2.52 mₑ. Two bands meet at the edge."]}, "run_times": {"this_property": ["r²SCAN single point with band energies, 2 runs (12 atoms, 64 k-points): 4 s (bands at 1 k-point) and 10 s (bands at 45 k-points) on 4 vCPUs (AMD EPYC).", "r²SCAN single point with band energies, 5 runs (12 atoms, 64 k-points): from 6 s (bands at 140 k-points) to 10 s (bands at 320 k-points) on 16 vCPUs (AMD EPYC), summing to 43 s.", "BoltzTraP2, band interpolation and Boltzmann transport (12 atoms, 4 bands, 594 irreducible k-points): 16 s on 4 vCPUs (Intel Xeon).", "Together these used 13 vCPU-minutes."]}}